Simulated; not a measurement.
{"formula": "WRu5Si4", "space_group": "P4/mmm", "property": "band gap", "method": {"name": "HSE06, without phonons or spin–orbit coupling", "program": "dft", "known_error": "In our tests HSE06 closed several narrow gaps, of up to 0.3 eV, and an optical one of 0.75 eV. A zero can also be false where the real crystal has a lower symmetry."}, "values": {"band_gap_eV": 0.0, "band_gap_with_spin_orbit_eV": null}, "structure": {"cell": {"a": 2.882, "c": 15.391}, "sites": [["W", "1a", 0, 0, 0], ["Ru", "1d", 0.5, 0.5, 0.5], ["Ru", "2h", 0.5, 0.5, 0.1224], ["Ru", "2h", 0.5, 0.5, 0.3111], ["Si", "2g", 0, 0, 0.2109], ["Si", "2g", 0, 0, 0.4041]], "relaxed_in": "r²SCAN", "starting_structure": "a calculated one from the Alexandria database"}, "ground_state": {"method": "r²SCAN", "program": "dft", "energy_above_hull_meV_per_atom": 2, "band_gap_eV": 0.0, "band_gap_with_spin_orbit_eV": 0.0, "magnetic_order": "none"}, "notes_on_the_results": {"notes": ["HSE06 with spin–orbit coupling wasn't run, since so plain a metal would have no gap with it either."]}, "run_times": {"this_property": ["HSE06 single point with band energies (10 atoms, 162 k-points, bands at 12 k-points): 3.6 min on 16 vCPUs (AMD EPYC)."]}}